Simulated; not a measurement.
{"formula": "Tl2PdBr3F", "space_group": "Amm2", "property": "band gap", "method": {"name": "HSE06, without phonons or spin–orbit coupling, but for the values that name the coupling", "program": "dft", "known_error": "We have no test on such crystals, and in our tests on nine compounds of Pd, Pt or Ir without moments, none an oxide, fluoride or chloride, HSE06 missed the measured gap by 0.3 eV on average, either way."}, "notes": ["HSE06's band edges were sought on its k-mesh, at points where the ground state's bands lie at or near their edges, and where its own levels pointed to a narrower gap. So a place that symmetry doesn't fix is usually taken from those bands, and is only rough.", "The change that spin–orbit coupling makes to the gap is from HSE06 made self-consistent with it.", "In our tests on five halides of Tl or Pb, HSE06's gap with the coupling was 0.4 to 1.0 eV narrower than the measured one.", "Coordinates of k are in the reciprocal axes of the conventional cell."], "structure": {"cell": {"a": 4.049, "b": 8.909, "c": 10.905}, "sites": [["Tl", "4d", 0, 0.2063, 0], ["Pd", "2b", 0.5, 0, 0.247], ["Br", "2b", 0.5, 0, 0.4662], ["Br", "4e", 0.5, 0.225, 0.7448], ["F", "2b", 0.5, 0, 0.0601]], "relaxed_in": "r²SCAN+rVV10", "starting_structure": "a calculated one, made by putting other elements into a structure from the Materials Project or the Crystallography Open Database and relaxing it with the learned potential PET-OMat"}, "values": {"band_gap_eV": 1.61, "gap_type": "indirect", "valence_top_at": "Γ", "conduction_bottom_at": "zone-boundary point k = (0, 0, 1)", "least_direct_gap_eV": 2.28, "least_direct_gap_at": "near k = (0.13, 0, 1)", "band_gap_with_spin_orbit_eV": 1.57, "least_direct_gap_with_spin_orbit_eV": 2.21}, "ground_state": {"method": "r²SCAN+rVV10", "program": "dft", "energy_above_hull_meV_per_atom": 21, "band_gap_eV": 0.79, "band_gap_with_spin_orbit_eV": 0.75, "magnetic_order": "none"}, "run_times": {"this_property": ["HSE06 single point with band energies, 2 runs (7 atoms): 10 s (16 k-points, bands at 1 k-point) and 24 s (105 k-points, bands at 6 k-points) on 16 vCPUs (Intel Xeon).", "HSE06+SOC single point with band energies (7 atoms, 16 k-points, bands at 1 k-point): 51 s on 16 vCPUs (Intel Xeon).", "Together these used 23 vCPU-minutes."]}}